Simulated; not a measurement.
{"formula": "LaPtGe", "space_group": "P-6m2", "property": "relaxed structure and formation energy", "method": {"name": "r²SCAN", "program": "our DFT code", "known_error": "On alloys and other crystals with few anions or none in our tests, it missed measured formation enthalpies by 0.05 eV per atom and volumes by 1.5% on average. Its competing phases and elements may have used any of our builds. Put on one zero, their energies agreed within 0.13 meV per atom in nine of ten, but about one magnetic run in fifty ended in another state."}, "notes": ["A learned potential took the relaxation's first steps, and DFT finished it. No distortion of lower symmetry was looked for, except any that an order of spins or orbitals brings, so the crystal may be unstable against one.", "The values with spin–orbit coupling rest on a further run, with no atom moved. All the others leave it out. In our tests on six compounds, our DFT code and VASP differed by 0.01 eV per atom on average in the coupling's effect on the formation energy.", "The hull is built from a list of measured and predicted phases of these elements, in the same method. Most of those were relaxed by a learned potential and then loosely by DFT, which in a few left the potential's cell as it was.", "In our tests the cohesive energies of 22 transition metals missed by 0.4 eV per atom on average, and a compound carries its elements' errors in proportion.", "The states at the Fermi level are averaged over about 0.1 eV.", "A label such as La1 counts that element's sites, in the structure's order.", "The formation energy is relative to double hcp La, fcc Pt and diamond Ge."], "values": {"formation_energy_eV_per_atom": -1.179, "energy_above_hull_meV_per_atom": 27, "cohesive_energy_eV_per_atom": 5.68, "band_gap_eV": 0.0, "states_at_fermi_level_per_eV_per_atom": 0.69, "unenhanced_sommerfeld_coefficient_mJ_per_K2_per_mol_of_atoms": 1.63, "density_g_per_cm3": 9.8, "volume_Å3_per_atom": 22.96, "magnetic_order": "none", "formation_energy_with_spin_orbit_eV_per_atom": -1.168, "band_gap_with_spin_orbit_eV": 0.0, "states_at_fermi_level_with_spin_orbit_per_eV_per_atom": 0.67, "dimensions_of_bonding": 3, "is_polar": false, "nearest_neighbours_Å": {"Pt–Ge": 2.51, "La–Ge": 3.22, "La–Pt": 3.24}, "neighbours": {"La1": "6 Ge at 3.22 Å and 6 Pt at 3.32 Å", "La2": "6 Pt (3 at 3.24 and 3 at 3.27 Å) and 6 Ge (3 at 3.27 and 3 at 3.34 Å)", "Pt1": "3 Ge at 2.51 Å and 6 La at 3.27 Å", "Pt2": "3 Ge at 2.51 Å and 6 La (3 at 3.24 and 3 at 3.32 Å)", "Ge1": "3 Pt at 2.51 Å and 6 La at 3.27 Å", "Ge2": "3 Pt at 2.51 Å and 6 La (3 at 3.22 and 3 at 3.34 Å)"}, "lowest_mixture_of_other_formulas": [{"formula": "La3Pt2Ge3", "space_group": "Cmcm", "share_of_atoms": 0.444, "formation_energy_eV_per_atom": -1.146, "structure_is_from": "Alexandria"}, {"formula": "La3Pt4Ge4", "space_group": "Immm", "share_of_atoms": 0.306, "formation_energy_eV_per_atom": -1.105, "structure_is_by_analogy": true}, {"formula": "La3Pt4Ge2", "space_group": "C2/m", "share_of_atoms": 0.25, "formation_energy_eV_per_atom": -1.163, "structure_is_from": "Alexandria"}], "energy_above_that_mixture_meV_per_atom": -42}, "measured": ["Measured on LaPtGe (I41md): Sommerfeld coefficient 2.37 mJ/(K² mol of atoms) (from 3.2 to 7.7 K, by heat capacity, on a polycrystal).", "Measured on LaPtGe (I41md): band gap 0 eV (a metal, no gap).", "Measured on GeLaPt (tI12 (LaPtSi type), I41md): band gap 0 eV (a metal, no gap)."], "structure": {"cell": {"a": 4.346, "c": 12.635}, "sites": [["La", "1a", 0, 0, 0], ["La", "2g", 0, 0, 0.3336], ["Pt", "1d", "1/3", "2/3", 0.5], ["Pt", "2i", "2/3", "1/3", 0.1719], ["Ge", "1f", "2/3", "1/3", 0.5], ["Ge", "2h", "1/3", "2/3", 0.1597]], "relaxed_in": "r²SCAN", "before_relaxation": {"source": "a calculated one from the Alexandria database", "space_group": "P-6m2", "cell": {"a": 4.446, "c": 11.977}, "sites": [["La", "1a", 0, 0, 0], ["La", "2g", 0, 0, 0.3329], ["Pt", "1d", "1/3", "2/3", 0.5], ["Pt", "2i", "2/3", "1/3", 0.1758], ["Ge", "1f", "2/3", "1/3", 0.5], ["Ge", "2h", "1/3", "2/3", 0.154]]}}, "notes_on_the_results": {"notes": ["The crystal lies 27 meV per atom above another structure of this formula, one from the Materials Project in space group I4_1md. That structure has a formation energy of −1.206 eV per atom and 23.0 Å³ per atom, and is listed with 6 atoms in its primitive cell. On its own mesh of k-points, that structure's gap is zero in r²SCAN. The Materials Project or the COD lists a sample in that space group.", "No lower state came from starting with parallel or opposed spins."]}, "run_times": {"relaxation_and_ground_state": ["The learned potential PET-MAD, first guess at the structure, which DFT may not use (9 atoms): 10 s on 4 vCPUs (AMD EPYC).", "Our DFT code, r²SCAN single point, 9 runs (9 atoms): from 12 s (192 k-points, light settings) to 35 s (54 k-points, spin-polarised) on 4 vCPUs (Intel Xeon), summing to 3.7 min.", "Our DFT code, r²SCAN single point, 4 runs (18 atoms, spin-polarised, light settings): from 14 s to 35 s (both of those: 128 k-points) on 16 vCPUs (Intel Xeon), summing to 94 s.", "Our DFT code, r²SCAN relaxation (9 atoms, 243 k-points, 5 steps): 37 s on 4 vCPUs (Intel Xeon).", "Our DFT code, r²SCAN relaxation (9 atoms, 576 k-points, 4 steps): 35 s on 16 vCPUs (Intel Xeon).", "Our DFT code, r²SCAN single point with band energies (9 atoms, 324 k-points, bands at 120 k-points): 23 s on 16 vCPUs (Intel Xeon).", "Our DFT code, r²SCAN single point with density of states (9 atoms, 147 k-points, 1,176-point k-mesh for the density of states): 38 s on 4 vCPUs (Intel Xeon).", "Our DFT code, r²SCAN+SOC single point with density of states (9 atoms, 147 k-points, 1,176-point k-mesh for the density of states): 40 s on 16 vCPUs (Intel Xeon).", "Together these used 72 vCPU-minutes."]}}